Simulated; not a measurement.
{"formula": "Rb2Na4Co2O5", "space_group": "P4_2/mnm", "property": "orbital make-up of the electronic states", "method": {"name": "r²SCAN+U (U = 2.3 eV on Co), with Löwdin's projections of the states", "program": "our DFT code", "known_error": "In our tests on eleven compounds of Cr to Ni, VASP's U, which acts on other orbitals than our DFT code's, gave the d states 1 to 9 points more of the valence edge, in one made the lowest empty state another band's, and moved the d states' centre up by up to 0.4 eV and the anion's p down by up to 0.6 in the five where those were compared, while another choice of orbitals often changes a share by 10 to 60% of itself."}, "notes": ["Our DFT code projects the states on free atoms' orbitals, made orthogonal by Löwdin's method, and our own script averages over energy, so counts and shares are approximate.", "A shell's centre is the mean energy of the middle 80% of its filled states, over all its element's atoms, and its marks are the means around their 10% and 90% points. Its count includes its share of the bonds, so a formally empty shell has one too.", "What a shell has below the lowest energy that is counted, as in the 2s bands of N, O and F, is left out, so its count can be short.", "Energies are from the valence-band top, and states are counted down to −12 eV, or −17 for Rb 4p. A shell may have gaps between its marks, so its centre is a mean and needn't be a level. Weight in a distant band can pull a mark far out, and the centre too.", "The U lowers the filled states of the shell that it acts on and raises the empty ones, so these figures depend on its size.", "The shares of the highest filled and the lowest empty state are means over any states that are degenerate with them. Those within 0.3 eV can differ, since a flatter band nearby can outweigh that state.", "These states are calculated without spin–orbit coupling, which would split Rb 4p.", "The remaining notes are on the crystal's structure and ground state.", "In our tests on oxides, the gap in r²SCAN with a U missed measured ones by 0.5 eV on average, and was about as often too wide as too narrow.", "r²SCAN+U can choose the wrong magnetic order, or give one to a crystal that really has none."], "caution": "Some of these results are doubtful; see the notes after them.", "values": {"filled_shells": {"Rb 4p": {"electrons_per_atom": 5.9, "centre_eV": -11.27, "lower_mark_eV": -11.4, "upper_mark_eV": -10.9}, "Co 3d": {"electrons_per_atom": 7.2, "centre_eV": -2.98, "lower_mark_eV": -5.4, "upper_mark_eV": -0.3}, "O 2p": {"electrons_per_atom": 5.3, "centre_eV": -2.25, "lower_mark_eV": -4.3, "upper_mark_eV": -0.7}}, "shares_within_0.3_eV_of_the_valence_band_top_percent": {"Co 3d": 51, "O 2p": 44, "the rest": 5}, "shares_within_0.3_eV_of_the_conduction_band_bottom_percent": {"Co 3d": 23, "O 2p": 6, "the rest": 71}, "shares_of_the_highest_filled_state_percent": {"Co 3d": 53, "O 2p": 44, "the rest": 3}, "shares_of_the_lowest_empty_state_percent": {"Co 3d": 16, "O 2p": 3, "the rest": 81}}, "structure": {"cell": {"a": 6.44, "c": 10.134}, "sites": [["Rb", "4f", 0.304, 0.304, 0], ["Na", "4d", 0, 0.5, 0.25], ["Na", "4e", 0, 0, 0.2234], ["Co", "4g", 0.2098, 0.7902, 0], ["O", "2a", 0, 0, 0], ["O", "8j", 0.2213, 0.2213, 0.3322]], "relaxed_in": "r²SCAN+U (U = 2.3 eV on Co)", "starting_structure": "a measured one from the Crystallography Open Database"}, "ground_state": {"method": "r²SCAN+U", "program": "our DFT code", "energy_above_hull_meV_per_atom": 0, "magnetic_order": "antiferromagnetic"}, "notes_on_the_results": {"notes": ["The highest energy at which Rb 4p holds most of the states is −10.82 eV, and the next band begins 5.35 eV above that.", "The rest of the states lies in shells that aren't named, such as most elements' outer s, or in no orbital, as between the atoms. At the conduction-band bottom it is so large that the named shells are a poor description. Most metals' empty p shells aren't projected on, so their neighbours' counts and shares take in part of that weight.", "The remaining notes are on the crystal's structure and ground state.", "The electrons with a U may settle in several states, and this is the lowest that a search found in this cell."]}, "run_times": {"this_property": ["Our DFT code, r²SCAN+U single point with density of states (26 atoms, 48 k-points, 486-point k-mesh for the density of states, spin-polarised): 3.3 min on 16 vCPUs (AMD EPYC)."]}}